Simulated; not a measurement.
{"formula": "Tl2Cd3F8", "space_group": "C2/m", "property": "relaxed structure and formation energy", "method": {"name": "r²SCAN", "program": "our DFT code", "known_error": "On oxides and halides in our tests, it missed measured formation enthalpies by 0.07 eV per atom and volumes by 1% on average. Its competing phases and elements may have used any of our builds. Put on one zero, their energies agreed within 0.13 meV per atom in nine of ten, but about one magnetic run in fifty ended in another state."}, "notes": ["A learned potential took the relaxation's first steps, and DFT finished it. No distortion of lower symmetry was looked for, except any that an order of spins or orbitals brings, so the crystal may be unstable against one.", "The values with spin–orbit coupling rest on a further run, with no atom moved. All the others leave it out. In our tests on six compounds, our DFT code and VASP differed by 0.01 eV per atom on average in the coupling's effect on the formation energy.", "The hull is built from a list of measured and predicted phases of these elements, in the same method. Most of those were relaxed by a learned potential and then loosely by DFT, which in a few left the potential's cell as it was.", "Without spin–orbit coupling, which lowers free atoms of Tl, Pb, Bi and Po, the cohesive energy is too high.", "A label such as Cd1 counts that element's sites, in the structure's order.", "The formation energy is relative to hcp Tl, hcp Cd and F₂ molecules.", "Our list of phases has no other structure of this formula, so none was compared.", "Without spin–orbit coupling, the gap in r²SCAN of a halide of Tl or Pb is typically about 10% too narrow."], "values": {"formation_energy_eV_per_atom": -2.263, "energy_above_hull_meV_per_atom": 51, "cohesive_energy_eV_per_atom": 3.37, "band_gap_eV": 3.52, "gap_is_direct": false, "least_direct_gap_eV": 3.62, "density_g_per_cm3": 5.98, "volume_Å3_per_atom": 19.17, "magnetic_order": "none", "formation_energy_with_spin_orbit_eV_per_atom": -2.23, "band_gap_with_spin_orbit_eV": 3.46, "least_direct_gap_with_spin_orbit_eV": 3.56, "dimensions_of_bonding": 3, "is_polar": false, "nearest_neighbours_Å": {"Cd–F": 2.21, "Tl–F": 2.63}, "neighbours": {"Tl": "6 F at 2.63 to 2.98 Å [distorted TlF₆ trigonal prism]", "Cd1": "6 F (4 at 2.22 and 2 at 2.28 Å) [CdF₆ octahedron, angles 80 to 100°]", "Cd2": "6 F (2 at 2.21, 2 at 2.22 and 2 at 2.30 Å) [CdF₆ octahedron, angles 78 to 101°]", "F1": "3 Cd (1 at 2.28 and 2 at 2.30 Å) and 1 Tl at 2.91 Å", "F2": "2 Cd at 2.21 Å (99° apart) and 1 Tl at 2.63 Å", "F3": "2 Cd at 2.22 Å (102° apart) and 2 Tl at 2.65 and 2.98 Å"}, "shortest_distances_of_other_pairs_Å": {"Cd–Cd": 3.37, "Tl–Cd": 3.96}, "lowest_mixture_of_other_formulas": [{"formula": "TlCdF3", "space_group": "Pbam", "share_of_atoms": 0.769, "formation_energy_eV_per_atom": -2.26, "structure_is_from": "the Materials Project"}, {"formula": "CdF2", "space_group": "Fm-3m", "share_of_atoms": 0.231, "formation_energy_eV_per_atom": -2.495, "structure_is_from": "the Materials Project"}], "energy_above_that_mixture_meV_per_atom": 51}, "structure": {"cell": {"a": 12.924, "b": 6.943, "c": 5.921, "beta": 110.24}, "sites": [["Tl", "4i", 0.2849, 0, 0.8376], ["Cd", "2a", 0, 0, 0], ["Cd", "4h", 0, 0.257, 0.5], ["F", "4i", 0.0898, 0, 0.4055], ["F", "4i", 0.3975, 0, 0.5438], ["F", "8j", 0.097, 0.2209, 0.8888]], "relaxed_in": "r²SCAN", "before_relaxation": {"source": "a calculated one from the Alexandria database", "space_group": "C2/m", "cell": {"a": 13.101, "b": 7.088, "c": 6.033, "beta": 110.52}, "sites": [["Tl", "4i", 0.2861, 0, 0.8373], ["Cd", "2a", 0, 0, 0], ["Cd", "4h", 0, 0.257, 0.5], ["F", "4i", 0.0904, 0, 0.4066], ["F", "4i", 0.3984, 0, 0.5465], ["F", "8j", 0.0978, 0.2196, 0.8891]]}}, "notes_on_the_results": {"notes": ["Through its 6 F, Tl shares edges with 2 Tl and 3 Cd, and corners with 7 Cd. Through its 6 F, Cd1 shares edges with 2 Tl and 4 Cd, and corners with 6 Tl. Through its 6 F, Cd2 shares edges with 2 Tl and 4 Cd, and corners with 4 Tl.", "The relaxed crystal is itself among the listed phases, one from Alexandria.", "No moments survive from a start with parallel spins.", "The band gap is indirect, from a point near k = (0.43, 0, 0.27) to the zone-boundary point k = (1, 0, 0). The least direct gap lies at the zone-boundary point k = (1, 0, 0). Here k is in the reciprocal axes of the conventional cell."]}, "run_times": {"relaxation_and_ground_state": ["The learned potential PET-MAD, first guess at the structure, which DFT may not use (13 atoms): 9 s on 4 vCPUs (AMD EPYC).", "Our DFT code, r²SCAN single point, 2 runs (13 atoms): 12 s (48 k-points, spin-polarised) and 14 s (30 k-points) on 4 vCPUs.", "Our DFT code, r²SCAN relaxation, 2 runs (13 atoms): 8 s (48 k-points, 6 steps) and 19 s (160 k-points, 2 steps) on 16 vCPUs (Intel Xeon).", "Our DFT code, r²SCAN single point with band energies (13 atoms, 48 k-points, bands at 84 k-points): 9 s on 16 vCPUs (Intel Xeon).", "Our DFT code, r²SCAN single point with band energies, 2 runs (13 atoms, 48 k-points): 12 s (bands at 16 k-points) and 17 s (bands at 11 k-points) on 4 vCPUs (Intel Xeon).", "Our DFT code, r²SCAN+SOC single point with band energies (13 atoms, 30 k-points, bands at 13 k-points): 13 s on 16 vCPUs (Intel Xeon).", "Together these used 17 vCPU-minutes."]}}